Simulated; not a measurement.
{"formula": "Cd4Te3S", "space_group": "Pmn2_1", "property": "point defect", "of": {"defect": "interstitial Te"}, "method": {"name": "r²SCAN+rVV10 supercell at one k-point, searched from several starting structures in PBEsol, corrected for its size, and set against HSE06's band edges", "program": "VASP 6.6.1, with our DFT code for the band edges and the permittivity, and pydefect 0.10.1 for the correction"}, "notes": ["Charges from +2 to −2 were calculated, in a supercell of 48 atoms whose images lie 10.7 Å apart. There, at one mean-value k-point, away from Γ, VASP relaxed 22 defect structures with PBEsol, and then, with r²SCAN+rVV10, the best at each charge that the defect held. A relaxation stops, often at its first step in the second functional, once it is predicted to gain under 4 meV more in the first or 8 meV in the second, and that gain is counted. One that runs out of steps may have up to 50 meV left. The size correction (after Kumagai and Oba) uses a static permittivity of 9.9 to 10.5 by axis.", "The remaining notes are on the crystal's structure and ground state.", "The gap in r²SCAN+rVV10 is typically 20 to 30% too narrow, by our tests.", "With spin–orbit coupling a gap in r²SCAN+rVV10 is usually too narrow, so it needn't be nearer the real one than the gap without."], "caution": "Some of these results are doubtful; see the notes after them.", "structure": {"cell": {"a": 8.967, "b": 7.758, "c": 7.35}, "sites": [["Cd", "2a", 0, 0.1373, 0], ["Cd", "2a", 0, 0.8262, 0.4629], ["Cd", "4b", 0.2339, 0.6756, 0.0019], ["Te", "2a", 0, 0.1593, 0.6167], ["Te", "4b", 0.248, 0.3298, 0.1184], ["S", "2a", 0, 0.8284, 0.1166]], "relaxed_in": "r²SCAN+rVV10", "starting_structure": "a calculated one from the Alexandria database"}, "values": {"host_band_gap_eV": 1.64, "stable_charges": [2, 1, 0], "transition_levels": [{"charges": "+2/+1", "above_valence_band_eV": 0.13, "below_conduction_band_eV": 1.51}, {"charges": "+1/0", "above_valence_band_eV": 0.56, "below_conduction_band_eV": 1.08}], "formation_energy_with_fermi_level_at_valence_band_top_eV": {"+2": 0.95, "+1": 1.08, "0": 1.64, "-1": 3.86, "-2": 5.72}, "formation_energy_with_fermi_level_in_mid_gap_eV": 1.64, "growth_for_these_energies": {"favours_the_defect": "most", "chemical_potentials_from_elements_at_0_K_eV": {"Te": 0.0}, "in_equilibrium_with": ["the phases into which the crystal would decompose, in its place", "elemental Te"]}, "opposite_growth": {"chemical_potentials_from_elements_at_0_K_eV": {"Te": -1.03}, "in_equilibrium_with": ["the phases into which the crystal would decompose, in its place", "elemental Cd", "solid CdTe from the Materials Project"], "adds_to_formation_energy_eV": 1.03}, "unpaired_electrons": {"+2": 0, "+1": 1, "0": 0}, "capture_of_a_carrier": {"charge_before": 1, "captures": "electron", "zero_phonon_line_eV": 1.08, "relaxation_energy_eV": 0.35, "mean_phonon_energy_meV": 13, "huang_rhys_factor": 26.4, "classical_barrier_to_nonradiative_capture_eV": 0.39, "emission_peak_if_radiative_eV": 0.73, "emission_width_at_300_K_eV": 0.32}}, "ground_state": {"method": "r²SCAN+rVV10", "program": "our DFT code", "energy_above_hull_meV_per_atom": 14, "magnetic_order": "none"}, "notes_on_the_results": {"notes": ["Aligned by the mean electrostatic potential, HSE06's valence-band top lies 0.24 eV below r²SCAN+rVV10's, and its conduction-band bottom 0.19 eV above r²SCAN+rVV10's, whose gap is 1.21 eV with the supercell's settings. These values leave out spin–orbit coupling, which narrows the ground state's gap by 0.19 eV. Unless it is said below, a deep level stays put while those edges move, so its depth changes by that edge's shift.", "At a charge of 0, it has 3 Cd at 2.73 to 3.29 Å and 2 Te at 2.77 to 3.33 Å, and one Te atom has moved 1.3 Å away from it. At a charge of +1, with one unpaired electron and 55% of the atoms' spin on one Te, it has 2 Te at 2.73 to 3.33 Å and 2 Cd at 2.81 to 3.27 Å, and one Te atom has moved 1.2 Å away from it. At a charge of +2, it has 2 Te at 2.78 to 2.85 Å and 1 Cd at 2.88 Å, and one Cd atom has moved 1.2 Å away from it.", "These energies put the crystal 14 meV per atom above its competing phases of other formulas, which is within the functional's error, so it is taken as level with them, which narrows the chemical potentials' range or fixes them.", "At a charge of +1 the defect can capture an electron from the conduction-band bottom, which frees 1.08 eV. The atoms then move, by 7.2 amu^½ Å in mass-weighted distance, and give 0.35 eV to phonons, so the emission peaks at 0.73 eV. Of that relaxation, 0.07 eV is the correction for the cell's size, mostly for the ions' polarisation beyond it. The motion and its forces are only those within the cell. By the forces that set off that motion, the phonons' mean energy is 13 meV, and so the Huang–Rhys factor is 26. That makes the band 0.16 eV wide at half its height in the cold, and 0.32 eV at 300 K. The two states' parabolas cross 0.39 eV up, which is the classical barrier to capture without light. Any error in HSE06's gap passes into these energies. Stiff modes rule the phonons' mean energy, so the Huang–Rhys factor is a lower bound. In our tests in GaN, this method's emission peaks were 0.15 to 0.9 eV too low.", "That near the valence-band top, and at so high a charge, (+2/+1) may not lie in the gap at all, given the error of the correction for the cell's size.", "The level (+2/+1) lies inside r²SCAN's own valence band, and would leave the gap if it moved with that edge to HSE06's. Each charge's spin was chosen at a k-point that splits degenerate levels, and in PBEsol unless another came close there, so a higher one may be the true one. Only its likeliest places were calculated, so a lower one may have been missed. Only the nearest neighbours are listed, so longer bonds may be left out.", "The remaining notes are on the crystal's structure and ground state.", "The ground state's band edges weren't searched for again with spin–orbit coupling, so its gap with that may be too wide."], "on_the_method": {"known_error": "This sort of defect wasn't checked systematically, but donors' levels deeper than 0.1 eV were 0.4 eV from measured ones on average, and anion vacancies' 0.6 eV; formation energies were 0.5 eV off for Schottky and Frenkel pairs, nearly all in halides, and a like calculation of neutral oxygen vacancies was 0.8 eV off."}}, "run_times": {"this_property": ["Our DFT code, r²SCAN single point, 2 runs (16 atoms): 22 s (3×3×3 k-mesh) and 55 s (96 k-points) on 4 vCPUs (AMD EPYC).", "Our DFT code, r²SCAN single point with band energies (16 atoms, 3×3×3 k-mesh, bands at 57 k-points): 32 s on 16 vCPUs (AMD EPYC).", "Our DFT code, r²SCAN single point with band energies (16 atoms, 3×3×3 k-mesh, bands at 4 k-points): 27 s on 4 vCPUs (AMD EPYC).", "Our DFT code, HSE06 single point (16 atoms, 36 k-points): 2.6 min on 32 vCPUs (AMD EPYC).", "Our DFT code, r²SCAN single point with band energies (16 atoms, 54 k-points, bands at 4 k-points): 31 s on 4 vCPUs (AMD EPYC).", "Our DFT code, r²SCAN DFPT Γ-point phonons, permittivity and Born charges with their ground state (16 atoms, 54 k-points, 250-point k-mesh for the density and further k-points of its own for the field's response): 7.2 min on 16 vCPUs (AMD EPYC).", "pydefect, finite-size charge corrections, 19 runs: 2 to 4 s each on 4 vCPUs, summing to 44 s.", "Its runs, timed or not, include those on the perfect crystal, and any on an element, but not those behind its hull of competing phases."]}}